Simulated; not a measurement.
{"what": "Modifying a surface, as before an etch: added N, on bare Mo(100)", "coverage": "1 N atom in the cell, which is 1.3 per nm², or 1/8 for each (1×1) cell of the unreconstructed face", "series": "The coverage changes, through 1, 2, 4, 6, 8 and 12 in the cell.", "method": "Plane-wave PAW DFT in our DFT code, with a smooth cutoff centred on 570 eV, a shifted 4×4 mesh, a dipole correction, and Gaussian smearing of 0.2 eV, extrapolated to zero. Slabs and gases were relaxed in r²SCAN+rVV10. RPBE and rev-vdW-DF2 are single points on the r²SCAN+rVV10 structures and lattice, and of those only rev-vdW-DF2 has dispersion. The cell keeps the untreated lattice, so a modified layer can be strained. Energies have no zero-point, thermal or spin–orbit terms, and none is a barrier. Each slab's energy had a search for lower electronic states, spin-polarised ones included. Each gas is the lowest of a few shapes, in each functional's own lowest spin, which needn't be the measured ground state.", "starting_surface": "Mo₅₆, over 79.1 Å². The slab was cut from the bulk crystal, with 7 atomic layers. The lowest 2 are held at the bulk's places. It lacks any reconstruction that needs a larger cell or another number of atoms, which the real clean face can have.", "search": "Basin hopping with short anneals, on the learned potentials PET-MAD-XS and PET-MAD-S (1.6), which have no spin, tried 6,340 structures, with the added atoms on the surface, in its bonds and beneath it. The surface's own atoms could move, but none was added or lost. A structure didn't count if a molecule had come off, if two like added atoms had bonded, if one lay among the held atoms, or if it stood over 6 Å above the starting top. DFT calculated 2 of them and relaxed 2, with PET-MAD-S choosing the optimiser's steps. The lowest in this cell needn't be the real surface's form, nor one that it can reach.", "known_errors": "This kind's check against measurements passed for structures, and missed for energies and levels. In r²SCAN+rVV10, 25 bond lengths of adatoms on metals, Si and Ge were off by a mean 1.3% (0.03 Å), and the commonest site was right in all 30 layers, though for I on Ni(100) the lowest structure was a rebuilt one, and not the measured overlayer. It overbound H, O, Cl and I on metals by a mean 12% of the bond to the free atom (0.41 eV in 14 cases, against a mark of 8%), and by 28% in the four with a halogen. On those 14, rev-vdW-DF2 erred by 12% and RPBE by 5%. They take the lowest calculated coverage, which can be below the measured one. In r²SCAN+rVV10, eight changes of a work function, ionisation energy or electron affinity were off by a mean 38% (0.51 eV, against a mark of 25%), and 11 of 12 measured signs were right. The largest error was 87% (2.6 eV), for O on diamond, where the search found a rebuilt layer that the real surface needn't have. Against nine measured enthalpies of reactions among main-group gases, the bare electronic energies were off by a mean 2% (0.16 eV) in r²SCAN+rVV10, 8% in RPBE, 5% in rev-vdW-DF2 and 2% in HSE06. Against four of tungsten's fluorides, which also lack spin–orbit coupling, r²SCAN+rVV10 overbound by a mean 7% (0.9 eV). Removal energies haven't been checked against measurements, and aren't etch rates. They can jump by several eV between coverages, with how well the hole heals. Of about 1,600 whose remaining atoms another calculation also reached, a fifth were over 10% lower with the rest in its lowest known form. RPBE's removal energies can be far below the others'. In one test each on Si, TiN and HfO₂, relaxing the slabs in RPBE at its own volume raised them by 1, 5 and 19% (up to 0.65 eV), which closed under a fifth of that difference. A second search, twice as hard and from another seed, ended over 0.05 eV a cell above or below the first in 3 of 78 plain overlayers, and in 33 of 76 rebuilt layers. Those 33 differed by a median 3% of the mean reaction energy (0.04 eV), and four by over 10%. On the same structures and one k-point, VASP differed from our DFT code by a mean 0.7% in both 173 reaction energies (0.01 eV) and 100 removal energies (0.03 eV). ", "doubts": ["Some of these results are doubtful; see the notes after them."], "lowest_structure_in_r²SCAN+rVV10": "The added atoms lie on the surface, and break none of its back bonds.", "reaction_energies_eV (negative is downhill)": [{"reaction": "1/2 N₂(g) → N(surface)", "mean_from_the_starting_surface": {"r²SCAN+rVV10": -2.49, "RPBE": -1.91, "rev-vdW-DF2": -2.41}, "methods_on_its_sign": "they agree"}, {"reaction": "N(g) → N(surface)", "mean_from_the_starting_surface": {"r²SCAN+rVV10": -7.28, "RPBE": -6.96, "rev-vdW-DF2": -7.57}, "methods_on_its_sign": "they agree"}, {"reaction": "NH₃(g) → N(surface) + 3/2 H₂(g)", "mean_from_the_starting_surface": {"r²SCAN+rVV10": -1.49, "RPBE": -1.1, "rev-vdW-DF2": -1.57}, "methods_on_its_sign": "they agree"}], "taking_off_an_atom": {"about": "The energy to take one atom of the surface into the gas, alone or with ligands from within 5 Å. PET-MAD-S ranked up to 12 unlike atoms that have enough within that reach, mostly with only their own and the nearest others, and DFT relaxed what the easiest of those left behind. That had no further search, so each value is an upper bound on its reaction's energy in this cell. A lone atom was taken from a modified site. Bonds and moves are net changes, since a like atom can drop into the hole. Only these products were tried.", "from_this_surface": [{"leaves_as": "Mo(g)", "its_unpaired_electrons_in_r²SCAN+rVV10": 6, "energy_eV": {"r²SCAN+rVV10": 6.36, "RPBE": 5.91, "rev-vdW-DF2": 7.17}, "methods_on_the_sign": "they agree", "bonds_cut": {"Mo–Mo": 4, "Mo–N": 1}, "atoms_tried": 2, "largest_move_of_the_rest_Å": 0.33, "doubts": ["Some of these results are doubtful; see the notes after them."], "notes_on_the_results": {"doubts": ["It's magnetic in r²SCAN+rVV10 (12.1 μB over all atoms) but hardly or not at all in RPBE, so that may be r²SCAN's known excess of magnetism."]}}], "from_the_starting_surface": [{"leaves_as": "Mo(g)", "its_unpaired_electrons_in_r²SCAN+rVV10": 6, "energy_eV": {"r²SCAN+rVV10": 6.42, "RPBE": 5.95, "rev-vdW-DF2": 7.12}, "methods_on_the_sign": "they agree", "bonds_cut": {"Mo–Mo": 6}, "atoms_tried": 3, "largest_move_of_the_rest_Å": 0.22, "doubts": ["Some of these results are doubtful; see the notes after them."], "notes_on_the_results": {"doubts": ["It's magnetic in r²SCAN+rVV10 (11.4 μB over all atoms) but hardly or not at all in RPBE, so that may be r²SCAN's known excess of magnetism."]}}]}, "the_modified_layer": {"about": "All in r²SCAN+rVV10, as means over each group. For the surface's own atoms, two numbers are the values before and after the modification. Bonds are judged by distance. A back bond joins two of the starting surface's atoms, other than H and terminal groups, and counts as broken once it's 25% longer or another atom has gone into it. ICOHP (more negative for a stronger covalent bond, and not a bond energy) and the bond order ICOBI come from our DFT code's own, still provisional projection, and compare only between bonds of the same elements. Bader's charges are left out where their basins are in doubt. Löwdin's depend on the projection, and show only trends.", "added_atoms": [{"atoms": "1 N, bonded to 5 Mo", "height_over_those_Å": 0.88, "Bader_charge_e": -1.43, "Löwdin_charge_e": -0.77, "N–Mo": {"length_Å": 2.148, "ICOHP_eV": -3.33, "ICOBI": 0.49}}], "lowest_and_highest_added_atom_over_the_starting_top_Å": [0.57, 0.57], "mean_distance_to_the_nearest_like_added_atom_Å": {"N": 8.89}, "the_surface's_atoms": [{"atoms": "5 Mo, bonded to 1 N of the added atoms", "rise_Å": -0.02, "Bader_charge_e": [-0.07, 0.25], "change_of_Löwdin_charge_e": 0.19, "size_of_the_Hirshfeld_moment_μB": [0, 0.06], "back_bonds_an_atom": {"before": 6.4, "kept": 6.4}, "kept_back_bonds": {"to": "Mo", "length_Å": [2.709, 2.763], "ICOHP_eV": [-2.16, -1.82], "ICOBI": [0.591, 0.483]}}], "broken_back_bonds_in_the_cell": 0, "the_cell's_net_and_summed_absolute_moments_μB": {"before": [6.67, 10.8], "after": [7.69, 12.2], "note": "9.3 of that last sum lies on the held atoms at the slab's back, and not in the modified layer."}}, "levels_eV": {"work_function_before_and_after": {"r²SCAN+rVV10": [4.15, 3.94], "RPBE": [3.91, 3.72], "rev-vdW-DF2": [4.36, 4.2]}, "its_change": {"r²SCAN+rVV10": -0.21, "RPBE": -0.18, "rev-vdW-DF2": -0.16}}, "other_structures": {"others_that_r²SCAN+rVV10_relaxed_to_within_0.01_to_0.2_eV_a_cell": 0}, "structure": {"about": "Relaxed in r²SCAN+rVV10, in Cartesian Å, and without its 32 deepest atoms.", "cell": [[8.893, 0.0, 0.0], [0.0, 8.893, 0.0], [0.0, 0.0, 29.0]], "added": ["N 0.00 4.44 11.87"], "others": ["Mo 8.88 6.51 11.31", "Mo 6.82 4.45 11.31", "Mo 8.88 2.38 11.31", "Mo 2.07 4.45 11.31", "Mo 6.81 0.00 11.27", "Mo 4.44 6.53 11.27", "Mo 4.44 2.34 11.27", "Mo 2.11 0.00 11.27", "Mo 4.45 8.89 9.95", "Mo 6.66 2.21 9.89", "Mo 2.23 2.21 9.89", "Mo 2.23 6.68 9.89", "Mo 6.66 6.68 9.89", "Mo 4.45 4.44 9.87", "Mo 0.00 0.00 9.87", "Mo 0.00 4.45 9.71", "Mo 6.66 0.00 8.26", "Mo 4.45 6.68 8.26", "Mo 4.45 2.21 8.26", "Mo 2.24 8.89 8.26", "Mo 2.25 4.45 8.26", "Mo 0.00 6.70 8.26", "Mo 6.64 4.45 8.26", "Mo 0.00 2.19 8.25"]}, "notes_on_the_results": {"doubts": ["It's magnetic in r²SCAN+rVV10 (12.2 μB over all atoms) but hardly or not at all in RPBE, so that may be r²SCAN's known excess of magnetism.", "Of the starting surface: It's magnetic in r²SCAN+rVV10 (10.8 μB over all atoms) but hardly or not at all in RPBE, so that may be r²SCAN's known excess of magnetism."]}, "run_times": ["r²SCAN+rVV10 relaxation of the starting surface in our DFT code, with other functionals' single points (56 atoms): 2,791 s on 32 vCPUs (AMD EPYC).", "r²SCAN+rVV10 relaxations of a gas in our DFT code, with other functionals' single points, 5 runs (1 to 4 atoms): 29 to 924 s each on 8 vCPUs (AMD EPYC, Intel Xeon).", "r²SCAN+rVV10 relaxations with the treatment undone, in our DFT code (56 atoms): 3,124 s on 32 vCPUs (AMD EPYC 9755).", "r²SCAN+rVV10 relaxations of the surfaces that products leave behind, in our DFT code, with other functionals' single points, 2 runs (55 to 56 atoms): 1,841 to 4,308 s each on 32 vCPUs (AMD EPYC, Intel Xeon).", "basin hopping on the learned potentials PET-MAD-XS and PET-MAD-S (1.6), 2 runs (57 atoms): 370 to 512 s each on 16 vCPUs (AMD EPYC, Intel Xeon).", "r²SCAN+rVV10 relaxations of a coverage's candidates in our DFT code, with other functionals' single points (57 atoms): 1,790 s on 32 vCPUs (AMD EPYC)."]}